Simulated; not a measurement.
{"formula": "LiScPu2S4", "space_group": "P2/m", "property": "plasma frequency and Fermi velocity", "method": {"name": "r²SCAN", "program": "The DFT code and BoltzTraP2 26.3.1", "known_error": "In our tests on 28 metals, its plasma frequencies missed the measured ones by 13% in the median and were mostly too high, most of all in the magnets Fe and FeSn, at 1.7 and 2.6 times the measured."}, "notes": ["BoltzTraP2 interpolated the bands from 1331 irreducible k-points. The sums over the Fermi surface are at 300 K, without spin–orbit coupling. The plasma frequency is Drude's, unscreened. All electrons are taken to have one mean free path λ, which isn't calculated. Correlations that make electrons heavier are left out.", "In reality an actinide's 5f bands are much changed by spin–orbit coupling and by correlation, which are left out, so these figures are only a rough guide wherever those bands reach the Fermi level.", "These are the figures of the magnetic order that is given, and can change much with that order.", "The remaining notes are on the crystal's structure and ground state.", "A partly filled 5f shell has several states in r²SCAN, and a calculation can end in one that is up to 0.1 eV per atom above the lowest, with another gap and another ranking of the magnetic orders. In our tests, r²SCAN's volumes for metals with moments on plutonium ran from 6% too small to 10% too large.", "The ground state's moments on plutonium are the spins alone, without the orbital moments that spin–orbit coupling brings. The real moments on plutonium, and their order, may be quite different, and in many such metals they vanish.", "DFT can miss strong correlation in the 5f bands of plutonium, so the real states at the Fermi level may be quite different.", "r²SCAN can give a metal moments that are too large, or that the real one lacks, and can choose the wrong order."], "caution": "Some of these results are doubtful; see the notes after them.", "values": {"plasma_frequency_eV": 0.73, "rms_fermi_velocity_1e5_m_per_s": 1.17, "resistivity_times_mean_free_path_1e-16_ohm_m2": 127, "lowest_plasma_frequency_eV": 0.36, "highest_plasma_frequency_eV": 0.98, "resistivity_times_mean_free_path_along_best_axis_1e-16_ohm_m2": 73.0, "resistivity_times_mean_free_path_along_worst_axis_1e-16_ohm_m2": 494}, "structure": {"cell": {"a": 6.72, "b": 3.836, "c": 6.649, "beta": 108.99}, "sites": [["Li", "1a", 0, 0, 0], ["Sc", "1f", 0, 0.5, 0.5], ["Pu", "1e", 0.5, 0.5, 0], ["Pu", "1g", 0.5, 0, 0.5], ["S", "2m", 0.2269, 0, 0.7396], ["S", "2n", 0.2289, 0.5, 0.2484]], "relaxed_in": "r²SCAN", "starting_structure": "a calculated one from the Alexandria database"}, "ground_state": {"method": "r²SCAN", "program": "dft", "energy_above_hull_meV_per_atom": 45, "magnetic_order": "antiferromagnetic"}, "notes_on_the_results": {"notes": ["The plasma frequency is 0.98 eV along b, 0.71 at 7° from c and 0.36 at 7° from the normal to the bc plane, with a root mean square of 0.73. On their own k-mesh, these sums have 0.31 states per eV and atom at the Fermi level.", "The resistivity times λ is 73.0 × 10⁻¹⁶ Ω m² along b, 126 at 4° from c and 494 at 4° from the normal to the bc plane, with a harmonic mean of 127.", "In this method it has few carriers, whose number rests on a slight overlap of the bands, so these figures are only rough.", "The remaining notes are on the crystal's structure and ground state.", "Spin–orbit coupling takes the ground state's density of states at the Fermi level from 0.29 to 0.44 per eV per atom."]}, "run_times": {"this_property": ["r²SCAN single point with band energies, 9 runs (16 atoms, 288 k-points, spin-polarised): from 77 s (bands at 67 k-points) to 4.2 min (bands at 320 k-points) on 16 vCPUs (Intel Xeon), summing to 25 min.", "BoltzTraP2, band interpolation and Boltzmann transport, 4 runs (16 atoms, 18 bands): from 3 s (67 irreducible k-points) to 12 s (1,331 irreducible k-points) on 4 vCPUs (AMD EPYC), summing to 27 s.", "Together these used 6.8 vCPU-hours."]}}